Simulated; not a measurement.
{"formula": "La3Y2Mg", "space_group": "P4/mmm", "property": "plasma frequency and Fermi velocity", "method": {"name": "r²SCAN", "program": "The DFT code and BoltzTraP2 26.3.1", "known_error": "In our tests on 28 metals, its plasma frequencies missed the measured ones by 13% in the median and were mostly too high, most of all in the magnets Fe and FeSn, at 1.7 and 2.6 times the measured."}, "notes": ["BoltzTraP2 interpolated the bands from 110 irreducible k-points. The sums over the Fermi surface are at 300 K, without spin–orbit coupling. The plasma frequency is Drude's, unscreened. All electrons are taken to have one mean free path λ, which isn't calculated. Correlations that make electrons heavier are left out.", "These are the figures of the magnetic order that is given, and can change much with that order.", "The remaining notes are on the crystal's structure and ground state.", "r²SCAN can give a metal moments that are too large, or that the real one lacks, and can choose the wrong order."], "caution": "The crystal's structure or ground state is in some doubt; see the notes after the results.", "structure": {"cell": {"a": 3.849, "c": 14.043}, "sites": [["La", "1a", 0, 0, 0], ["La", "2g", 0, 0, 0.3525], ["Y", "2h", 0.5, 0.5, 0.1738], ["Mg", "1d", 0.5, 0.5, 0.5]], "relaxed_in": "r²SCAN", "starting_structure": "a calculated one from the Alexandria database"}, "values": {"plasma_frequency_eV": 2.7, "rms_fermi_velocity_1e5_m_per_s": 3.49, "resistivity_times_mean_free_path_1e-16_ohm_m2": 24.6, "lowest_plasma_frequency_eV": 1.39, "highest_plasma_frequency_eV": 3.16, "resistivity_times_mean_free_path_along_best_axis_1e-16_ohm_m2": 18.6, "resistivity_times_mean_free_path_along_worst_axis_1e-16_ohm_m2": 70.1, "spin_polarisation_of_current_percent": 27}, "ground_state": {"method": "r²SCAN", "program": "dft", "energy_above_hull_meV_per_atom": 38, "magnetic_order": "ferromagnetic"}, "notes_on_the_results": {"notes": ["The plasma frequency is 3.16 eV in the ab plane and 1.39 along c, with a root mean square of 2.70.", "The resistivity times λ is 18.6 × 10⁻¹⁶ Ω m² in the ab plane and 70.1 along c, with a harmonic mean of 24.6.", "The mean plasma frequency is 2.15 eV for the majority spin and 1.64 eV for the minority spin, which add in squares. In these sums the two spins have 0.47 and 0.33 states per eV and atom, with root-mean-square velocities of 3.62 and 3.30 × 10⁵ m/s. With one relaxation time, the current's spin polarisation is 27%, in favour of the majority spin.", "The remaining notes are on the crystal's structure and ground state.", "In its magnetic order, a distortion shifts atoms by up to 0.04 Å, which is averaged out in the structure that is given."]}, "run_times": {"this_property": ["r²SCAN single point with band energies, 3 runs (6 atoms, 486 k-points, spin-polarised): from 29 s (bands at 110 k-points) to 53 s (bands at 320 k-points) on 16 vCPUs (AMD EPYC), summing to 1.9 min.", "BoltzTraP2, band interpolation and Boltzmann transport, 2 runs (6 atoms, 13 bands): 3 s (56 irreducible k-points) and 3 s (110 irreducible k-points) on 4 vCPUs (AMD EPYC).", "Together these used 31 vCPU-minutes."]}}